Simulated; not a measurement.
{"material": "amorphous Sb₂₂Ag₉Te₆₉", "family": "selector and phase-change alloys", "design": {"base": "Te", "second": "Sb", "second_percent": 22, "third": "Ag", "third_percent": 9, "fourth": null, "fourth_percent": 0}, "nominal_atomic_percent": {"Ag": 9.0, "Sb": 22.0, "Te": 69.0}, "method": "One cell of this glass, which learned potentials quenched from the melt and DFT then relaxed. One cell's values scatter about the glass's. The melts were cooled under a load, which was chosen to bring six trial glasses near their measured densities. So fast a quench leaves more disorder than a real glass has, and the composition may really crystallise or unmix. VASP then calculated the cells in r²SCAN+rVV10 at one k-point, without spin. A cell counts as relaxed if no force is over 0.15 eV/Å. A learned potential proposes how the ions follow a strain or a field, and directions in which it slides are pinned. That can leave one cell's modulus a fifth too high. The moduli are Voigt's averages, an upper bound. Neighbours are counted within 0.4 Å of the sum of their covalent radii but not across four-membered rings, and their means are over the atoms. The mean bond length averages each kind of bond's median. The formation energy is from the elements' crystals and molecules, whose runs had their own cutoff and k-meshes, with no correction. The electrons' responses are plain r²SCAN's. The spectrum is of independent electrons on a finer mesh, with the empty bands raised by HSE06's shift. Tauc's line is fitted where α is 100,000 to 400,000 per cm. The index is at 1550 nm, from that spectrum alone. The index leaves out the defects' absorption, below the Tauc gap or under 0.25 eV in r²SCAN. A nearly gapless cell's index can be a fifth from the others'.", "check_against_measurements": {"summary": "Against measurements on chalcogenide films and glasses, this method's mean error, and its root-mean-square error in a change, were: density 3% low and 4% (32 cases, and 1 with no value); Young's modulus 14% low and 20% (32 cases); index 7% high and 11% (18 cases); dielectric constant κ 4% high and 24% (8 cases, and 2 with no value); Tauc gap 22% low and 29% (27 cases). Over amorphous materials of all sorts, they were 1% high and 2% for 50 bond lengths, and 1% high and 13% for 53 coordination numbers. Between like materials the Tauc gap did no better than predicting no change. There were too few cases to judge dielectric constant κ. No formation energy or thermal conductivity was compared.", "properties": {"density": {"bar": "met", "least_change_taken_as_resolved": "10%"}, "Young's modulus": {"bar": "missed, with an error in a change of 20%, against a bar of 13% and 44% for predicting no change", "least_change_taken_as_resolved": "22%"}, "refractive index": {"bar": "missed, with an error in a change of 11%, against a bar of 3.5% and 22% for predicting no change", "least_change_taken_as_resolved": "13%"}, "mean bond length": {"bar": "missed, with an error in a change of 2.7% among films, against a bar of 2% and 22% for predicting no change", "least_change_taken_as_resolved": "4%"}, "mean coordination number": {"bar": "missed, with an error in a change of 13% (15% among films), against a bar of 10% and 69% for predicting no change", "least_change_taken_as_resolved": "17%"}}, "failed": {"Tauc gap, between like materials": "an error in a change of 29%, against a bar of 9% and 24% for predicting no change"}}, "atoms_in_the_cell": {"Ag": 9, "Sb": 23, "Te": 71}, "density_g_per_cm3": 6.121, "youngs_modulus_gpa": 22.051, "mean_coordination": 3.01, "mean_bond_length_angstrom": 2.891, "formation_energy_ev_per_atom": 0.04, "refractive_index": 5.055, "bulk_modulus_gpa": 21.219, "shear_modulus_gpa": 8.31, "hse06_gap_between_levels_at_gamma_ev": 0.346, "failures": ["It gave no response to a field. Its gap in r²SCAN is under 0.25 eV, which is too narrow for a finite field."], "structure_from_the_learned_potential": {"cubic_cell_side_angstrom": 14.93, "positions_angstrom": {"Ag": [[10.561, 11.696, 9.013], [11.448, 9.248, 5.686], [5.347, 9.919, 0.485], [5.253, 0.433, 8.257], [0.818, 10.316, 3.794], [4.527, 6.445, 13.244], [11.934, 12.557, 5.255], [12.582, 1.608, 9.384], [4.526, 5.533, 4.29]], "Sb": [[7.351, 9.117, 11.362], [3.319, 10.055, 9.134], [1.159, 9.234, 0.417], [1.04, 13.406, 1.238], [5.299, 7.755, 6.886], [8.079, 13.774, 13.323], [6.092, 4.949, 0.615], [9.19, 6.533, 8.551], [3.475, 0.892, 10.842], [13.925, 5.21, 4.042], [1.487, 11.858, 12.017], [11.833, 0.174, 14.44], [9.593, 11.352, 14.202], [8.87, 13.963, 7.522], [8.792, 2.527, 10.373], [10.453, 5.616, 14.209], [5.947, 14.353, 1.78], [0.526, 1.222, 13.096], [1.182, 13.159, 6.328], [10.21, 2.986, 6.432], [4.032, 1.448, 0.906], [9.854, 7.985, 2.257], [13.192, 0.913, 4.088]], "Te": [[5.851, 5.007, 6.644], [2.147, 0.582, 2.961], [6.275, 12.818, 8.49], [5.014, 7.425, 2.268], [6.594, 10.746, 2.842], [13.656, 11.976, 7.568], [2.717, 6.699, 0.721], [13.425, 5.267, 12.843], [9.807, 2.908, 13.274], [7.85, 9.064, 14.308], [1.935, 6.546, 4.659], [9.67, 11.401, 6.372], [6.181, 2.468, 13.8], [2.6, 13.537, 9.238], [3.66, 9.056, 13.361], [3.84, 13.432, 4.527], [0.54, 5.213, 10.331], [5.396, 3.275, 2.785], [11.856, 7.676, 7.904], [3.967, 2.873, 8.788], [8.668, 11.608, 11.183], [4.842, 10.874, 11.548], [12.077, 12.746, 1.127], [9.965, 7.648, 11.207], [12.374, 2.387, 12.257], [0.397, 1.023, 6.714], [7.54, 8.957, 8.143], [3.858, 3.857, 12.407], [1.537, 4.012, 3.469], [1.812, 3.488, 14.266], [0.298, 2.484, 10.141], [14.487, 12.839, 3.933], [2.663, 2.545, 6.262], [6.844, 4.631, 10.245], [14.462, 11.516, 14.054], [10.956, 4.063, 9.297], [11.083, 6.667, 4.459], [8.558, 5.572, 5.55], [14.183, 8.441, 2.552], [14.851, 13.761, 10.596], [8.758, 5.043, 1.608], [7.334, 6.097, 12.565], [5.697, 11.623, 5.992], [11.88, 10.038, 3.07], [10.835, 14.388, 10.132], [12.749, 4.649, 0.607], [8.074, 0.874, 0.628], [8.838, 1.8, 4.089], [7.827, 2.074, 7.661], [10.878, 14.537, 3.026], [9.062, 11.764, 2.159], [2.72, 14.384, 13.787], [2.887, 11.136, 1.971], [14.211, 1.024, 0.86], [1.117, 5.945, 7.557], [5.658, 12.743, 14.389], [7.671, 14.267, 4.848], [11.814, 3.356, 3.47], [3.815, 7.258, 9.233], [2.324, 9.951, 6.129], [11.601, 8.65, 14.32], [11.905, 0.48, 6.734], [0.855, 9.595, 10.353], [12.336, 13.225, 12.266], [13.781, 4.471, 6.732], [6.242, 0.187, 10.997], [11.88, 9.438, 10.072], [14.048, 8.062, 13.209], [7.532, 8.356, 4.042], [14.525, 9.493, 6.635], [5.211, 0.782, 5.47]]}}, "structure_relaxed_by_dft": {"cubic_cell_side_angstrom": 15.155, "positions_angstrom": {"Ag": [[10.651, 11.674, 9.162], [12.419, 8.814, 5.91], [5.485, 9.835, 0.448], [5.479, 0.249, 8.337], [1.051, 10.58, 3.548], [4.616, 6.342, 13.676], [11.553, 13.323, 5.367], [12.789, 1.526, 9.818], [4.597, 5.531, 4.442]], "Sb": [[7.451, 9.065, 11.394], [3.324, 10.02, 9.357], [1.273, 9.513, 0.463], [1.126, 13.708, 1.308], [5.359, 7.827, 7.018], [7.997, 14.144, 13.281], [6.203, 5.002, 0.754], [9.448, 6.469, 8.708], [3.401, 0.865, 10.925], [14.074, 5.404, 4.075], [1.576, 12.03, 12.331], [11.944, 15.056, 14.47], [9.668, 11.386, 14.014], [8.911, 13.813, 7.544], [8.964, 2.529, 10.572], [10.443, 5.695, 14.646], [6.068, 14.471, 1.657], [0.515, 1.294, 13.385], [1.168, 13.517, 6.249], [10.315, 3.058, 6.585], [4.166, 1.464, 0.897], [10.166, 8.863, 2.363], [13.295, 1.069, 4.189]], "Te": [[6.111, 5.117, 6.708], [2.178, 0.756, 2.91], [6.305, 12.78, 8.414], [5.122, 7.415, 2.394], [6.677, 10.923, 2.753], [13.679, 12.753, 7.305], [2.768, 6.796, 0.867], [13.797, 5.635, 13.286], [9.959, 3.046, 13.559], [7.952, 9.169, 14.409], [1.987, 6.59, 4.779], [9.892, 11.393, 6.476], [6.18, 2.562, 13.965], [2.641, 13.729, 9.323], [3.7, 8.947, 13.648], [3.854, 13.745, 4.349], [0.407, 5.246, 10.461], [5.442, 3.232, 2.863], [12.295, 7.328, 8.233], [4.165, 2.694, 8.785], [8.61, 11.71, 11.191], [4.84, 10.764, 11.708], [12.195, 12.807, 1.286], [10.138, 7.711, 11.371], [12.482, 2.384, 12.604], [0.436, 1.134, 6.803], [7.658, 8.955, 8.244], [3.827, 3.877, 12.643], [1.489, 4.115, 3.558], [1.875, 3.512, 14.6], [0.294, 2.492, 10.392], [14.819, 13.137, 3.79], [2.766, 2.599, 6.278], [7.064, 4.667, 10.45], [14.76, 11.735, 14.367], [11.179, 4.039, 9.571], [11.236, 6.888, 4.318], [8.79, 5.782, 5.619], [14.336, 8.821, 2.555], [0.089, 13.832, 10.706], [8.837, 5.177, 1.779], [7.365, 6.161, 12.806], [5.797, 11.9, 5.71], [12.295, 10.41, 3.684], [11.175, 14.389, 10.229], [12.889, 4.976, 0.7], [8.129, 0.875, 0.439], [9.005, 1.751, 4.27], [7.998, 2.108, 7.877], [11.004, 14.867, 3.035], [9.251, 11.902, 1.964], [2.77, 14.728, 13.853], [3.127, 11.515, 1.872], [14.24, 0.85, 0.769], [1.176, 5.923, 7.735], [5.747, 12.897, 14.478], [7.697, 14.416, 4.916], [11.939, 3.497, 3.612], [3.877, 7.215, 9.357], [1.885, 10.117, 6.161], [11.619, 9.0, 14.516], [12.18, 0.682, 6.916], [0.887, 9.701, 10.693], [12.552, 13.186, 12.355], [13.899, 4.74, 6.833], [6.289, 0.315, 11.117], [12.01, 9.452, 10.198], [14.217, 8.399, 13.529], [7.703, 8.642, 4.032], [14.559, 10.055, 7.31], [5.242, 0.776, 5.587]]}}, "run_times": ["melt and quench on the learned potential PET-MAD-S 1.6 (with VASP's single points, to correct its pressure), 6 runs (97 to 103 atoms): 4,858 to 7,178 s each on 4 vCPUs (AMD EPYC, Intel Xeon).", "r²SCAN+rVV10 relaxation in VASP, 6 runs (97 to 103 atoms): 1,146 to 2,031 s each on 16 vCPUs (AMD EPYC).", "r²SCAN response to a field in VASP, with no result, 3 runs: 110 to 197 s each on 16 vCPUs (AMD EPYC).", "r²SCAN+rVV10 elastic constants in VASP, 6 runs (97 to 103 atoms): 1,099 to 1,792 s each on 16 vCPUs (AMD EPYC, Intel Xeon).", "HSE06 levels in VASP, 4 runs (97 to 103 atoms): 269 to 327 s each on 16 vCPUs (AMD EPYC, Intel Xeon).", "r²SCAN optical spectrum in VASP, 4 runs (97 to 103 atoms): 590 to 815 s each on 16 vCPUs (AMD EPYC).", "r²SCAN response to a field in VASP (97 atoms): 10,049 s on 16 vCPUs (AMD EPYC)."]}